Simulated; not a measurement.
{"formula": "PdAu5Zn2", "space_group": "Pbam", "property": "optical response and colour of a metal", "method": {"name": "r²SCAN", "program": "dft", "known_error": "In our tests on 21 metals, its reflectance near 633 nm missed the measured one by 4 percentage points in the median, but by 19 to 28 in copper, TiN and AuAl₂, and in an earlier test by 38 in VN."}, "notes": ["The spectrum is that of independent particles, without local fields or spin–orbit coupling. The free electrons' damping isn't calculated, but taken as 0.1 eV. The transitions between bands are smeared by 0.1 eV, and their lifetimes, which would smooth peaks and dips, are left out.", "A reflectance is a flat surface's at normal incidence, and the colour is that of its mirror reflection in daylight. They and ε are means over polarisations. The film is free-standing and has that mean ε, and the sunlight is AM1.5G. The sphere is far smaller than the wavelength, and a value for a range is a mean over photon energy.", "r²SCAN puts the filled d bands of Au too high, so any transitions from them begin too low, in a true metal by some tenths of an eV.", "The lowest plasmon is taken as the first energy at which ε₁ rises through zero with an ε₂ under 2, or under 5 if that zero is sharp."], "structure": {"cell": {"a": 5.713, "b": 11.329, "c": 4.015}, "sites": [["Pd", "2a", 0, 0, 0], ["Au", "2c", 0, 0.5, 0], ["Au", "4g", 0.0027, 0.25, 0], ["Au", "4h", 0.2493, 0.1246, 0.5], ["Zn", "4h", 0.2344, 0.8816, 0.5]], "relaxed_in": "r²SCAN", "starting_structure": "a calculated one from the Alexandria database"}, "values": {"unscreened_plasma_energy_of_free_electrons_eV": 5.5, "least_unscreened_plasma_energy_over_polarisations_eV": 5.17, "polarisation_of_plasmon_and_onset": "along c", "lowest_plasmon_eV": null, "interband_onset_eV": null, "reflectance_percent": {"450 nm": 51, "550 nm": 60, "633 nm": 68, "650 nm": 69}, "permittivity_at_633_nm": {"ε1": -11, "ε2": 14}, "interband_ε2": {"0.5 eV": 46, "0.75 eV": 92, "1 eV": 49, "1.25 eV": 27, "1.5 eV": 19, "2 eV": 13, "3 eV": 11, "5 eV": 5.4}, "plasmonic_quality_−ε1/ε2_at_633_nm": 0.8, "colour_CIELAB": {"L*": 82, "a*": 3, "b*": 9, "C*": 9}, "sunlight_absorbed_by_an_opaque_piece_percent": 30, "daylight_through_a_10_nm_film_percent": 32, "width_of_hyperbolic_range_eV": 0.0, "absorption_of_a_small_sphere_in_water_um2_per_um3": {"400 to 700 nm": 21, "700 to 1350 nm": 3.6}, "mean_interband_ε2_from_800_to_2500_nm": 49}, "ground_state": {"method": "r²SCAN", "program": "dft", "energy_above_hull_meV_per_atom": 14, "magnetic_order": "none"}, "notes_on_the_results": {"notes": ["The free electrons' plasma energy is 5.50 eV (5.4 along a, 5.2 along b and 5.9 along c). The plasmon is given for light polarised along c, where the crystal conducts best. That polarisation's ε₁ first rises through zero at 6.20 eV, but with an ε₂ of 4.3 that is too damped to count as a plasmon. With such a loss a zero counts only if its width is under a fifth of its energy, and this one's width is more than that energy. That polarisation has no plasmon up to 24 eV.", "Up to 8 eV, the mean ε₂ of the transitions between bands has a local peak of 93 at 0.7 eV. For light polarised along c, the ε₂ of the transitions between bands is already over 1 at 0.3 eV, the lowest energy that is looked at, so no onset is given.", "At 633 nm, depending on the polarisation, it reflects 65% along a, 69% along b and 71% along c, a contrast of 6 points.", "The absorption of a small sphere of it in water has no strong, clear peak between 0.5 and 5 eV, but rises to 80 μm² per μm³ by 5 eV. The sphere's plasmon needs ε₁ near −3.5 and a small ε₂.", "From 6.02 eV to 6.65 eV, ε₁ is negative for one polarisation and positive for another, and that is the widest of several such stretches. But to count as hyperbolic it has to be larger in size than ε₂ in both, and no such range is 0.05 eV wide. Within that stretch it comes nearest at 6.13 eV, where ε is 0.11 + 4.4i along a, −0.12 + 4.6i along b and −0.07 + 4.3i along c."]}, "run_times": {"this_property": ["r²SCAN single point with independent-particle optics (16 atoms, 240 k-points, 120-point k-mesh for the optics, 228 bands, k·p interpolation between the k-points): 6.0 min on 4 vCPUs (Intel Xeon)."]}}